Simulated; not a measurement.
{"formula": "Ti4FeSi", "space_group": "P4/mcc", "property": "orbital make-up of the electronic states", "method": {"name": "r²SCAN, with Löwdin's projections of the states", "program": "our DFT code", "known_error": "In our tests on 61 crystals, our DFT code and VASP agreed within 0.05 eV on a centre and 1 point on a share nine times in ten, but another choice of orbitals often changes a share by 10 to 60% of itself, and typically moves a centre by 0.1 eV, or by 0.3 for an early metal's d and 0.7 for a metal's p."}, "notes": ["Our DFT code projects the states on free atoms' orbitals, made orthogonal by Löwdin's method, and our own script averages over energy, so counts and shares are approximate.", "A shell's centre is the mean energy of the middle 80% of its filled states, over all its element's atoms, and its marks are the means around their 10% and 90% points. Its count includes its share of the bonds, so a formally empty shell has one too.", "Energies are from the Fermi level, and states are counted down to −12 eV, or −17 for Ti 3d and Si 3p. A shell may have gaps between its marks, so its centre is a mean and needn't be a level. Weight in a distant band can pull a mark far out, and the centre too.", "Densities of states are of both spins, and are converged to about 5%, except beside narrow peaks and in dips. Those at the Fermi level are averaged over about 0.1 eV, so beside a steep edge they take in its tail.", "The rest of the states lies in shells that aren't named, such as most elements' outer s, or in no orbital, as between the atoms. Most metals' empty p shells aren't projected on, so their neighbours' counts and shares take in part of that weight.", "The remaining notes are on the crystal's structure and ground state.", "r²SCAN puts the magnetic metals Cr, Fe and Co too low in energy beside many of their compounds, so one that has been made can seem unstable, most of all where that element is among its competing phases.", "r²SCAN can give a metal moments that are too large, or that the real one lacks, and can choose the wrong order."], "values": {"filled_shells": {"Ti 3d": {"electrons_per_atom": 2.9, "centre_eV": -1.39, "lower_mark_eV": -3.5, "upper_mark_eV": -0.3}, "Fe 3d": {"electrons_per_atom": 6.8, "centre_eV": -2.45, "lower_mark_eV": -3.6, "upper_mark_eV": -0.9}, "Si 3p": {"electrons_per_atom": 3.2, "centre_eV": -3.43, "lower_mark_eV": -7.1, "upper_mark_eV": -1.3}}, "states_at_the_fermi_level_per_eV_per_atom": 0.65, "mean_states_per_eV_per_atom_in_ranges_from_the_fermi_level": {"−1.5 to 0 eV": 1.08, "−0.3 to 0 eV": 0.91, "0 to 0.3 eV": 0.96, "0 to 1.5 eV": 1.05}, "shares_at_the_fermi_level_percent": {"Ti 3d": 77, "Fe 3d": 12, "Si 3p": 2, "the rest": 9}, "states_at_the_fermi_level_per_eV_per_atom_of_its_element": {"Ti 3d": 0.75, "Fe 3d": 0.46, "Si 3p": 0.095}}, "structure": {"cell": {"a": 6.117, "c": 4.94}, "sites": [["Ti", "8m", 0.1551, 0.3375, 0], ["Fe", "2a", 0, 0, 0.25], ["Si", "2c", 0.5, 0.5, 0.25]], "relaxed_in": "r²SCAN", "starting_structure": "a calculated one from the Alexandria database"}, "ground_state": {"method": "r²SCAN", "program": "our DFT code", "energy_above_hull_meV_per_atom": 98, "magnetic_order": "antiferromagnetic"}, "notes_on_the_results": {"notes": ["Within 1.5 eV of the Fermi level the density of states, per eV and atom and averaged over about 0.1 eV, is highest (1.56) at −0.65 eV. It stays above half of that from −1.48 to −0.08 eV. Within 1.5 eV of the Fermi level it is lowest (0.65) at +0.05 eV."]}, "run_times": {"this_property": ["Our DFT code, r²SCAN single point with density of states (24 atoms, 112 k-points, 832-point k-mesh for the density of states, spin-polarised): 96 s on 16 vCPUs (Intel Xeon)."]}}